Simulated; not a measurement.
{"formula": "Hf5S8", "space_group": "R-3m", "property": "Raman spectrum", "method": {"name": "harmonic modes at Γ, from force constants by perturbation theory in r²SCAN", "program": "The DFT code, with our own scripts for the modes and their symmetries", "known_error": "In our tests on 8 metals, half of 23 measured Raman lines were met within 2.1%, but three were 13 to 15% off."}, "notes": ["Only a few kinds of bond are examined in naming a mode's motion, so it may also stretch others.", "The lines' areas aren't calculated.", "The k-points can move a metal's low modes far: in our tests a denser mesh raised one by half in one metal, and made a large imaginary one real in another.", "Wavevectors q are in the reciprocal axes of the conventional cell.", "The values leave out spin–orbit coupling."], "caution": "Some of these results are doubtful; see the notes after them.", "values": {"lines_allowed_by_symmetry": 7, "strongest_line_cm-1": null, "strongest_line_percent_of_area": null, "strongest_line_efficiency_1e-9_per_cm_per_sr": null, "total_efficiency_1e-9_per_cm_per_sr": null, "lines": [{"frequency_cm-1": 252, "symmetry": "Eg", "kinetic_energy_and_motion": "S 100%"}, {"frequency_cm-1": 264, "symmetry": "Eg", "kinetic_energy_and_motion": "S 100%"}, {"frequency_cm-1": 281, "symmetry": "A1g", "kinetic_energy_and_motion": "S 100%"}, {"frequency_cm-1": 317, "symmetry": "Eg", "kinetic_energy_and_motion": "S 100%"}, {"frequency_cm-1": 330, "symmetry": "A1g", "kinetic_energy_and_motion": "S 100%"}, {"frequency_cm-1": 343, "symmetry": "Eg", "kinetic_energy_and_motion": "S 100%; stretches Hf–S"}, {"frequency_cm-1": 398, "symmetry": "A1g", "kinetic_energy_and_motion": "S 100%; stretches Hf–S"}], "optical_modes_by_where_symmetry_allows_them": {"Raman": "3A1g + 4Eg", "infrared": "6A2u + 8Eu", "neither Raman nor infrared": "2A1u + A2g"}}, "structure": {"cell": {"a": 7.187, "c": 17.764}, "sites": [["Hf", "3a", 0, 0, 0], ["Hf", "3b", 0, 0, 0.5], ["Hf", "9d", 0.5, 0, 0.5], ["S", "6c", 0, 0, 0.2479], ["S", "18h", 0.1647, 0.8353, 0.5855]], "relaxed_in": "r²SCAN", "starting_structure": "a guess, made by putting other elements into another crystal's structure, and relaxing or resizing it with learned potentials"}, "ground_state": {"method": "r²SCAN", "program": "dft", "energy_above_hull_meV_per_atom": 0, "magnetic_order": "none"}, "notes_on_the_results": {"notes": ["In r²SCAN the crystal has no gap, so any laser would be in resonance.", "Its harmonic spectrum, by frozen waves, has a mode of 31i cm⁻¹ at q = (0, 1/2, 1), so the crystal may distort at 0 K, and all of this is for the undistorted structure.", "The remaining notes are on the crystal's structure and ground state.", "Learned potentials relaxed some other structures of this formula and put them higher, and DFT didn't calculate them, so one may still be lower."]}, "run_times": {"this_property": ["r²SCAN DFPT Γ-point phonons with their ground state (13 atoms, 7×7×7 k-mesh): 33 min on 16 vCPUs (AMD EPYC)."]}}